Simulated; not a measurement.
{"formula": "BaLa2ZnS5", "space_group": "I4/mcm", "property": "point defect", "of": {"defect": "Ba vacancy"}, "method": {"name": "r²SCAN supercell at one k-point, searched from several starting structures in PBEsol, corrected for its size, and set against HSE06's band edges", "program": "VASP 6.6.1, with our DFT code for the band edges and the permittivity, and pydefect 0.10.1 for the correction", "known_error": "This sort of defect wasn't checked systematically, but donors' levels deeper than 0.1 eV were 0.4 eV from measured ones on average, and anion vacancies' 0.6 eV; formation energies were 0.5 eV off for Schottky and Frenkel pairs, nearly all in halides, and a like calculation of neutral oxygen vacancies was 0.8 eV off."}, "notes": ["Charges from +4 to −2 were calculated, in a supercell of 72 atoms whose images lie 11.3 Å apart. There, at one mean-value k-point, away from Γ, VASP relaxed 27 defect structures with PBEsol, and then, with r²SCAN, the best at each charge that the defect held. A relaxation stops, often at its first step in the second functional, once it is predicted to gain under 4 meV more in the first or 8 meV in the second, and that gain is counted. One that runs out of steps may have up to 50 meV left. The size correction (after Kumagai and Oba) uses a static permittivity of 20 to 22 by axis.", "At a charge of 0 or above, the vacancy's holes can bond the anions around it in many ways. So further starting structures brought those anions together, or moved one towards the empty site. The most promising new structures, if any, were also relaxed in r²SCAN, and count where it finds them clearly lower. A still lower one isn't ruled out. Much of the conduction-band bottom lies on La, whose 4f levels r²SCAN misplaces, so the defect's levels are less sure than usual.", "The remaining notes are on the crystal's structure and ground state.", "The gap in r²SCAN is typically 20 to 30% too narrow, by our tests."], "caution": "Some of these results are doubtful; see the notes after them.", "structure": {"cell": {"a": 8.009, "c": 13.671}, "sites": [["Ba", "4a", 0, 0, 0.25], ["La", "8h", 0.1632, 0.6632, 0], ["Zn", "4b", 0, 0.5, 0.25], ["S", "4c", 0, 0, 0], ["S", "16l", 0.1495, 0.6495, 0.3633]], "relaxed_in": "r²SCAN", "starting_structure": "a measured one from the Crystallography Open Database"}, "values": {"host_band_gap_eV": 2.33, "stable_charges": [2, 0, -2], "further_charges_may_be_stable": true, "transition_levels": [{"charges": "+2/0", "above_valence_band_eV": 0.28, "below_conduction_band_eV": 2.05}, {"charges": "0/-2", "above_valence_band_eV": 0.57, "below_conduction_band_eV": 1.77}], "formation_energy_with_fermi_level_at_valence_band_top_eV": {"+2": null, "0": 2.6, "-2": 3.73}, "formation_energy_with_fermi_level_in_mid_gap_eV": 1.4, "growth_for_these_energies": {"favours_the_defect": "most", "chemical_potentials_from_elements_at_0_K_eV": {"Ba": -4.76}, "in_equilibrium_with": ["solid ZnS from the Materials Project", "solid LaS₂ from the Materials Project"]}, "opposite_growth": {"chemical_potentials_from_elements_at_0_K_eV": {"Ba": -2.83}, "in_equilibrium_with": ["solid BaLa₂S₄ (structure by analogy)", "solid BaS from the Materials Project", "solid BaZn₁₃ from the Materials Project"], "adds_to_formation_energy_eV": 1.93}}, "ground_state": {"method": "r²SCAN", "program": "our DFT code", "energy_above_hull_meV_per_atom": 0, "magnetic_order": "none"}, "notes_on_the_results": {"notes": ["Aligned by the mean electrostatic potential, HSE06's valence-band top lies 0.36 eV below r²SCAN's, and its conduction-band bottom 0.13 eV above r²SCAN's, whose gap is 1.84 eV with the supercell's settings. Unless it is said below, a deep level stays put while those edges move, so its depth changes by that edge's shift.", "The level (+2/0) is where those two charges cross, but the charge +1 may be stable between them, since its electron might trap itself in so polar a crystal, and no distortion that would trap it was calculated. The charge of 0 may not be stable at all, since the state at a charge of +1 may lie lower. The level (0/−2) takes more than one electron at once, but there the charge −1 lies 0.08 eV higher with its hole self-trapped (and its self-interaction taken out), so near that a negative U isn't shown.", "At a charge of −2, its 10 nearest S (at first 3.42 Å away) move about 0.1 Å outwards, and its 4 nearest Zn (at first 4.00 Å away) move about 0.05 Å inwards. At a charge of 0, one S atom nearby moves 1.4 Å towards the site, and then has 1 S at 2.08 Å. At a charge of +2, one S atom nearby moves 2.1 Å towards the site, and then has 2 S at 2.10 Å.", "The following capture's numbers are only for information, and aren't settled, since one of its two states is never stable. At a charge of −1 the defect can capture an electron from the conduction-band bottom, which frees 1.85 eV. The atoms then move, by 3.3 amu^½ Å in mass-weighted distance, and give 0.51 eV to phonons, so the emission peaks at 1.34 eV. Of that relaxation, 0.17 eV is the correction for the cell's size, mostly for the ions' polarisation beyond it. The motion and its forces are only those within the cell. By the forces that set off that motion, the phonons' mean energy is 22 meV, and so the Huang–Rhys factor is 23. That makes the band 0.25 eV wide at half its height in the cold, and 0.39 eV at 300 K. The two states' parabolas cross 0.88 eV up, which is the classical barrier to capture without light. Any error in HSE06's gap passes into these energies. This capture is at the level (−1/−2), 0.49 eV above the valence-band top and 1.85 eV below the conduction-band bottom. That isn't among the levels above, since the state at a charge of −1 misses being stable by 0.08 eV where it comes nearest. In that state the hole traps itself. 61% of its orbital is on one S. The S's 4 bonds to La, of 2.96 Å, lengthen by 0.08 Å, and its bond to Ba, of 3.36 Å, lengthens by 0.30 Å. The S moves 0.18 Å relative to those neighbours.", "Where this defect's charge is +2, an atom has left its site, or a carrier lies some way off, so the defect has no clear centre. The size correction's point charge is then put at whichever of several places, among the defect's parts, makes the correction largest. One point charge describes so extended a defect only roughly, so that energy and its levels are less sure.", "A state at a charge of +1 isn't counted, since this method can't put a further, loosely held hole on the same footing as the trapped first one.", "With the Fermi level at the valence-band top, La on Ba's site and a distant vacancy of La together cost 0.7 eV less, so there this vacancy may turn into such a pair.", "With the Fermi level at the valence-band top, the formation energy is 3.24 eV at a charge of −1. By these runs that charge is never stable.", "With the Fermi level less than 0.47 eV below the conduction-band bottom its energy is below zero, so it would form until it had pushed the Fermi level back.", "The level (+2/0) lies inside r²SCAN's own valence band, and would leave the gap if it moved with that edge to HSE06's. Only the nearest neighbours are listed, so longer bonds may be left out.", "Separate calculations, on this crystal or similar ones, suggest that, at a charge of +2, the vacancy may have a lower structure than this search found, in which an atom of another element has left its own site for the empty one. So the values that this is estimated to change most aren't given, and others may be off by some tenths of an eV. The other values and notes are for the structures that were found, which may persist behind a barrier that wasn't calculated."]}, "run_times": {"this_property": ["Our DFT code, r²SCAN single point (18 atoms, 3×3×3 k-mesh): 11 s on 4 vCPUs (AMD EPYC).", "Our DFT code, HSE06 single point with band energies (18 atoms, 3×3×3 k-mesh, bands at 1 k-point): 1.8 min on 16 vCPUs (AMD EPYC).", "Our DFT code, r²SCAN single point with band energies (18 atoms, 75 k-points, bands at 4 k-points): 19 s on 4 vCPUs (AMD EPYC).", "Our DFT code, r²SCAN DFPT Γ-point phonons, permittivity and Born charges with their ground state (18 atoms, 32 k-points, further k-points of its own for the field's response): 43 s on 16 vCPUs (AMD EPYC).", "pydefect, finite-size charge corrections, 30 runs: 2 to 8 s each on 4 vCPUs, summing to 1.7 min.", "Its runs, timed or not, include those on the perfect crystal, and any on an element, but not those behind its hull of competing phases."]}}